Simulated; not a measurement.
{"formula": "La5Ag2Sn", "space_group": "I4/mcm", "property": "Mössbauer parameters", "of": {"nucleus": "119Sn"}, "method": {"name": "r²SCAN", "program": "dft", "known_error": "In our tests its isomer shifts missed 27 measured ones by 0.12 mm/s on average, and its splittings were typically a quarter off, and too large for tin(II)."}, "notes": ["The parameters are for atoms at rest. Velocities are for the γ ray of 23.87 keV. The splitting has the sign of eQVzz, for the excited level's tabulated quadrupole moment Q of −132 mb (Stone, IAEA, INDC(NDS)-0833, 2021).", "The hyperfine field rests on the calculated magnetic order, leaves out its orbital and dipolar parts, and isn't given as a value. At Sb in Pd₂MnSb it was 15% too large (Phys. Rev. C 13, OSTI 7362589).", "The isomer shift is against CaSnO₃ or SnO₂, from the density at the nucleus by a straight line that is fitted to the measured shifts of 27 sites. How well it ranks similar crystals hasn't been tested.", "Spin–orbit coupling is left out, which can move the gradients at and beside Sn. In our tests it moved some heavy elements' by next to nothing, and Bi's in Bi₂Se₃ by over half.", "The gradients are those of the magnetic state, whose order, uneven filling of the orbitals or slight distortion can give a site a gradient or an asymmetry that the structure's symmetry forbids."], "caution": "The crystal's structure or ground state is in some doubt; see the notes after the results.", "values": {"sites": {"Sn": {"isomer_shift_mm_per_s": 1.81, "quadrupole_splitting_mm_per_s": 0.58, "Vzz_1e21_V_per_m2": -6.96, "asymmetry": 0, "Vzz_axis": "along c (towards a neighbouring La)", "contact_hyperfine_field_T": null}}}, "structure": {"cell": {"a": 8.547, "c": 13.738}, "sites": [["La", "4c", 0, 0, 0], ["La", "16l", 0.1594, 0.6594, 0.1493], ["Ag", "8h", 0.3713, 0.8713, 0], ["Sn", "4a", 0, 0, 0.25]], "relaxed_in": "r²SCAN", "starting_structure": "a calculated one from the Alexandria database"}, "ground_state": {"method": "r²SCAN", "program": "dft", "energy_above_hull_meV_per_atom": 12, "magnetic_order": "ferromagnetic"}, "notes_on_the_results": {"notes": ["At Sn the calculation gives a contact hyperfine field of −1.4 T, counted as positive along the crystal's net spin moment.", "By Löwdin's projections, Sn's valence shell holds 1.39 s and 3.18 p electrons, of which the p orbital along the axis of Vzz holds 1.11 electrons, and the two across it 1.03 each on average. These counts move charge from anions to cations, so they compare only between sites with like neighbours, and to about 0.03 electron. In our tests an imbalance of under 0.2 electron followed the gradient poorly. In a few test crystals an s electron was worth about +3.6 mm/s of shift, and a p electron −0.4.", "The remaining notes are on the crystal's structure and ground state.", "DFT often gives a metal weak moments that the real one lacks, so this one's may not be real."]}, "run_times": {"this_property": ["r²SCAN single point with electric field gradients, 2 runs (16 atoms, spin-polarised): 43 s (432 k-points) and 71 s (200 k-points) on 16 vCPUs.", "r²SCAN single point (16 atoms, 200 k-points, spin-polarised): 90 s on 16 vCPUs (Intel Xeon).", "Together these used 54 vCPU-minutes."]}}